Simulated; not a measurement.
{"formula": "NaUVO5", "space_group": "C2/c", "property": "orbital make-up of the electronic states", "method": {"name": "r²SCAN+U (U = 1 eV on uranium and 1 eV on V), with Löwdin's projections of the states", "program": "dft", "known_error": "We haven't tested it with a U on an f shell, and without a U another choice of orbitals often changes a share by 10 to 60% of itself, and typically moves a centre by 0.1 eV, or by 0.3 for an early metal's d and 0.7 for a metal's p."}, "notes": ["The DFT code projects the states on free atoms' orbitals, made orthogonal by Löwdin's method, and our own script averages over energy, so counts and shares are approximate.", "A shell's centre is the mean energy of the middle 80% of its filled states, over all its element's atoms, and its marks are the means around their 10% and 90% points. Its count includes its share of the bonds, so a formally empty shell has one too.", "What a shell has below the lowest energy that is counted, as in the 2s bands of N, O and F, is left out, so its count can be short.", "Energies are from the valence-band top, and states are counted down to −12 eV. A shell may have gaps between its marks, so its centre is a mean and needn't be a level. Weight in a distant band can pull a mark far out, and the centre too.", "The U lowers the filled states of the shell that it acts on and raises the empty ones, so these figures depend on its size.", "In reality the 5f states of U are much changed by spin–orbit coupling and by correlation, which are left out, so their figures are only a rough guide.", "The shares of the highest filled and the lowest empty state are means over any states that are degenerate with them. Those within 0.3 eV can differ, since a flatter band nearby can outweigh that state.", "The rest of the states lies in shells that aren't named, such as most elements' outer s, or in no orbital, as between the atoms. Most metals' empty p shells aren't projected on, so their neighbours' counts and shares take in part of that weight.", "The d shell of U is wide enough to take in part of the neighbours' states, so its weight in the filled states can be too high.", "The remaining notes are on the crystal's structure and ground state.", "The ground state's moments on uranium are the spins alone, without the orbital moments that spin–orbit coupling brings. The real moments on uranium, and their order, may be quite different, or they may vanish.", "In our tests on oxides, the gap in r²SCAN with a U missed measured ones by 0.5 eV on average, and was about as often too wide as too narrow.", "r²SCAN+U can choose the wrong magnetic order, or give one to a crystal that really has none."], "caution": "The crystal's structure or ground state is in some doubt; see the notes after the results.", "structure": {"cell": {"a": 6.991, "b": 9.421, "c": 7.837, "beta": 112.94}, "sites": [["Na", "4e", 0, 0.3335, 0.25], ["U", "4a", 0, 0, 0], ["V", "4e", 0, 0.6785, 0.25], ["O", "4e", 0, 0.0845, 0.25], ["O", "8f", 0.1074, 0.2058, 0.6294], ["O", "8f", 0.1747, 0.4388, 0.9141]], "relaxed_in": "r²SCAN+U (U = 1 eV on uranium and 1 eV on V)", "starting_structure": "a calculated one from the Alexandria database"}, "values": {"filled_shells": {"U 6d": {"electrons_per_atom": 1.6, "centre_eV": -5.35, "lower_mark_eV": -6.1, "upper_mark_eV": -3.9}, "U 5f": {"electrons_per_atom": 2.5, "centre_eV": -2.71, "lower_mark_eV": -4.9, "upper_mark_eV": -1.0}, "V 3d": {"electrons_per_atom": 3.0, "centre_eV": -4.38, "lower_mark_eV": -6.0, "upper_mark_eV": -0.1}, "O 2p": {"electrons_per_atom": 4.7, "centre_eV": -4.37, "lower_mark_eV": -5.9, "upper_mark_eV": -3.0}}, "shares_within_0.3_eV_of_the_valence_band_top_percent": {"V 3d": 59, "O 2p": 22, "U 5f": 14, "U 6d": 2, "the rest": 3}, "shares_within_0.3_eV_of_the_conduction_band_bottom_percent": {"V 3d": 54, "U 5f": 27, "O 2p": 12, "U 6d": 4, "the rest": 2}, "shares_of_the_highest_filled_state_percent": {"V 3d": 58, "O 2p": 26, "U 5f": 11, "U 6d": 2, "the rest": 3}, "shares_of_the_lowest_empty_state_percent": {"V 3d": 50, "U 5f": 40, "O 2p": 8, "the rest": 2}, "other_spins_edge_below_the_valence_band_top_eV": 2.5, "other_spins_edge_above_the_conduction_band_bottom_eV": 0.56, "top_and_bottom_have_opposite_spins": false}, "ground_state": {"method": "r²SCAN+U", "program": "dft", "energy_above_hull_meV_per_atom": 57, "magnetic_order": "ferromagnetic"}, "notes_on_the_results": {"notes": ["The remaining notes are on the crystal's structure and ground state.", "The electrons with a U may settle in several states, and this is the lowest that a search found in this cell."]}, "run_times": {"this_property": ["r²SCAN+U single point with density of states (16 atoms, 144 k-points, 968-point k-mesh for the density of states, spin-polarised): 1.9 min on 16 vCPUs (Intel Xeon)."]}}